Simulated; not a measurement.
{"formula": "Ca6Au5P", "space_group": "Cmmm", "property": "plasma frequency and Fermi velocity", "method": {"name": "r²SCAN", "program": "The DFT code and BoltzTraP2 26.3.1", "known_error": "In our tests on 28 metals, its plasma frequencies missed the measured ones by 13% in the median and were mostly too high, most of all in the magnets Fe and FeSn, at 1.7 and 2.6 times the measured."}, "notes": ["BoltzTraP2 interpolated the bands from 847 irreducible k-points. The sums over the Fermi surface are at 300 K, without spin–orbit coupling. The plasma frequency is Drude's, unscreened. All electrons are taken to have one mean free path λ, which isn't calculated. Correlations that make electrons heavier are left out."], "structure": {"cell": {"a": 5.027, "b": 15.395, "c": 7.186}, "sites": [["Ca", "4k", 0, 0, 0.2581], ["Ca", "8n", 0, 0.3384, 0.2498], ["Au", "2b", 0.5, 0, 0], ["Au", "4i", 0, 0.1683, 0], ["Au", "4j", 0, 0.1795, 0.5], ["P", "2c", 0.5, 0, 0.5]], "relaxed_in": "r²SCAN", "starting_structure": "a calculated one from the Alexandria database"}, "values": {"plasma_frequency_eV": 3.67, "rms_fermi_velocity_1e5_m_per_s": 5.32, "resistivity_times_mean_free_path_1e-16_ohm_m2": 21.1, "lowest_plasma_frequency_eV": 2.68, "highest_plasma_frequency_eV": 4.4, "resistivity_times_mean_free_path_along_best_axis_1e-16_ohm_m2": 15.9, "resistivity_times_mean_free_path_along_worst_axis_1e-16_ohm_m2": 34.9}, "ground_state": {"method": "r²SCAN", "program": "dft", "energy_above_hull_meV_per_atom": 53, "magnetic_order": "none"}, "notes_on_the_results": {"notes": ["The plasma frequency is 4.40 eV along c, 3.72 along a and 2.68 along b, with a root mean square of 3.67. On their own k-mesh, these sums have 0.42 states per eV and atom at the Fermi level.", "The resistivity times λ is 15.9 × 10⁻¹⁶ Ω m² along c, 19.8 along a and 34.9 along b, with a harmonic mean of 21.1."]}, "run_times": {"this_property": ["r²SCAN single point with band energies, 7 runs (12 atoms, 160 k-points): from 9 s (bands at 60 k-points) to 30 s (bands at 320 k-points) on 16 vCPUs (AMD EPYC), summing to 2.4 min.", "BoltzTraP2, band interpolation and Boltzmann transport, 4 runs (12 atoms, 5 bands): from 6 s (60 irreducible k-points) to 11 s (847 irreducible k-points) on 4 vCPUs (AMD EPYC), summing to 30 s.", "Together these used 41 vCPU-minutes."]}}